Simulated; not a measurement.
{"film": "amorphous In–Ga–Zn oxide (In:Ga:Zn = 3:2:1)", "defect": "one added H", "method": "Plane-wave PAW DFT in VASP 6.6.1, with the potentials In_d, Ga_d_GW, Zn, O and H, at 450 eV, in a periodic amorphous cell of about 72 metal atoms, made self-consistent at the one k-point (¼, ¼, ¼). Each run begins with a rough one in PBEsol, which in a charged cell gives a BRMIX warning, as it starts from neutral atoms. Every run is a single point at a structure that r²SCAN relaxed in our DFT code, in a cell that a learned potential had quenched. A defect's structure is a minimum from a search about one site. It needn't be the lowest there, nor its charge the stable one. The cell has one defect for about 100 O, and a uniform background cancels any charge. Its O are matched to the perfect film's by the least movement, which also names any vacant site, and a distance from the defect is from the nearest of that site and its H. The O K edge is the absorption of X-rays by one O's 1s electron, in the dipole approximation, as the mean of three polarisations. The cell is made self-consistent, without spin, with a whole 1s electron or half of one taken from that O and from the cell, in the meta-GGA r²SCAN or LAK. With that density held, the empty levels are found at four special k-points. A line's energy is its level, plus the cost in total energy of the whole hole in the same functional, plus one constant for each method, which puts crystalline ZnO's highest peak at 537.6 eV, the median of seven published spectra, which span 1.1 eV. Lines are Gaussians, 1 eV wide at half height, and there are no vibrations or excitations of a second electron. Everything is for 528 to 548 eV. The edge is where the cross-section first reaches 0.25 Mb, the mean energy is weighted by it, and a peak is a maximum that stands out by 3% of the highest. An initial-state shift is the depth of r²SCAN's 1s level with no hole, less the mean in the perfect cell. For that, the levels of the half of the atoms that lie furthest from the defect are aligned with the perfect cell's. The O is the hydroxyl's, or at a vacancy the one within 4 Å whose level the vacancy changes most, up or down. It's compared with the O at the same site of the perfect film. A film's spectrum would be the mean over all its O. The initial-state shifts aren't corrected for the charged defect's periodic images or background. In, Ga and Zn count as bonded to O within 2.65, 2.35 and 2.5 Å, and to H within 2.45, 2.2 and 2.25, and H to O within 1.3.", "film's_making": "The film is modelled by 8 cubic, periodic and stoichiometric cells of 174 atoms, with no surface and no hydrogen of their own. A learned potential cooled each from a melt, at 10 K/ps from 1,900 to 700 K, at no pressure. r²SCAN relaxed the cells to zero pressure, though a cube keeps a shear stress of about 1 GPa, and aged them: it put a vacancy (neutral, and +2) or a proton at each O, or a hydride beside each metal atom, relaxed, undid that and relaxed again, and kept any form that was over 0.04 eV lower with no O–O or metal–metal bond. A wider search can still find lower ones. A sputtered or ALD film isn't made so, and its structure may differ.", "known_errors": "At three sites in r²SCAN with a whole hole, a 3×3×3 mesh in place of the four k-points changed the cross-section by 1% on average, and moved the edge and peaks by at most 0.1 eV, though a faint peak can come or go. No larger cell was tried, and no second code has repeated a spectrum.", "lab_check": "Six measured peaks of crystalline β-Ga₂O₃, In₂O₃ and Mg(OH)₂ were compared with our nearest ones. On the scale that we had fixed beforehand, from the highest peaks of ZnO and MgO, r²SCAN's with a whole hole were 1.0 eV off on average, or 30% of the peaks' spacing, which misses our bar of 15%. That matched different peaks of MgO, so after seeing the spectra we set the scale here on ZnO alone. On it the miss is 0.5 eV (15%) with a whole hole in either functional, which is no fresh test. Half a hole does as well on the oxides, but gives no separate first peak in the hydroxide. The heights weren't checked, and we found no measured spectrum of a film like these or of a defect.", "series": "O K edges: added H atoms in amorphous In–Ga–Zn oxide (In:Ga:Zn = 3:2:1)", "cell": {"name": "cell 5, site 110", "atoms_with_no_defect": "In36 Ga24 Zn12 O102", "side_Å": 12.98, "film's_density_g/cm³": 6.15}, "charge": "+1", "hydrogen_is": "a hydroxyl", "atoms_within_4_Å_of_the_defect_or_described_below,_by_their_numbers_in_this_cell,_xyz_in_Å": "H 174: 0.00 0.00 0.00; O 145: 0.70 -0.18 0.65; O 78: -0.51 1.93 -0.43; Zn 63: 1.48 1.72 -0.11; O 100: -0.42 -1.88 -1.24; Ga 54: -0.45 -0.47 2.30; In 22: 1.18 -2.29 0.21; O 87: -2.07 -0.98 1.48; O 132: -0.55 1.40 2.53; Ga 59: -1.31 2.39 1.17; O 110: 2.37 0.35 -1.86; In 10: -1.52 1.42 -2.21; O 89: 0.75 -2.18 2.37; In 25: 1.15 -1.00 -2.93; In 24: -2.11 -2.56 0.01; O 81: -0.16 0.57 -3.52; O 95: 3.29 -1.49 0.61; O 75: 1.49 3.03 1.48; O 84: -3.27 1.32 -1.24; In 31: -3.76 0.37 0.48; O 137: 2.47 0.37 3.00; O 72: 2.25 -2.62 -1.84; O 165: -0.41 -3.85 0.82; O 86: 2.07 3.05 -1.44; O 114: -3.05 1.93 1.68", "O": "atom 145", "is": "a hydroxyl's O", "neighbours_(and_how_many_O_each_metal_has)": "Ga at 2.04 Å (5 O), Zn at 2.19 Å (5 O), In at 2.21 Å (7 O); H at 0.974 Å", "from_the_defect_Å": 0.97, "in_the_perfect_film": "Ga at 1.89 Å (4 O), Zn at 1.93 Å (4 O), In at 2.09 Å (6 O)", "moved_from_there_Å": 0.29, "initial-state_shift_in_r²SCAN_eV": 0.91, "of_which_the_change_from_the_perfect_film_eV": 1.49, "absorption_in_the_perfect_film": {"cross-section_in_Mb_at_every_0.5_eV_from_528_eV": {"r²SCAN, whole hole": "0.00 0.00 0.00 0.00 0.01 0.03 0.09 0.18 0.31 0.47 0.63 0.67 0.74 0.91 1.00 0.93 0.73 0.57 0.62 0.79 0.75 0.64 0.64 0.62 0.57 0.58 0.60 0.61 0.56 0.48 0.44 0.42 0.40 0.38 0.33 0.29 0.30 0.33 0.34 0.35 0.37", "r²SCAN, half a hole": "0.00 0.00 0.00 0.01 0.03 0.07 0.14 0.22 0.33 0.45 0.51 0.51 0.63 0.88 1.15 1.09 0.81 0.73 0.86 0.88 0.77 0.76 0.79 0.73 0.70 0.75 0.81 0.79 0.69 0.60 0.58 0.55 0.51 0.44 0.37 0.34 0.35 0.36 0.39 0.41 0.44", "LAK, whole hole": "0.00 0.00 0.00 0.00 0.01 0.04 0.09 0.19 0.31 0.48 0.62 0.67 0.74 0.90 0.99 0.90 0.69 0.55 0.61 0.76 0.73 0.62 0.61 0.60 0.56 0.55 0.58 0.59 0.54 0.48 0.43 0.40 0.38 0.37 0.32 0.28 0.30 0.33 0.33 0.35 0.37"}, "peaks_in_eV_(and_Mb)": {"r²SCAN, whole hole": "535.0 (1.00), 537.6 (0.80), 541.3 (0.61)", "r²SCAN, half a hole": "535.1 (1.18), 537.3 (0.90), 538.9 (0.79), 541.1 (0.81)", "LAK, whole hole": "535.0 (0.99), 537.7 (0.78), 541.3 (0.59)"}, "edge_eV": {"r²SCAN, whole hole": 531.78, "r²SCAN, half a hole": 531.64, "LAK, whole hole": 531.79}, "mean_energy_eV": {"r²SCAN, whole hole": 538.68, "r²SCAN, half a hole": 538.96, "LAK, whole hole": 538.66}}, "absorption_with_the_defect": {"cross-section_in_Mb_at_every_0.5_eV_from_528_eV": {"r²SCAN, whole hole": "0.00 0.00 0.00 0.00 0.00 0.00 0.00 0.00 0.01 0.03 0.08 0.19 0.40 0.71 0.99 1.16 1.24 1.24 1.14 0.98 0.92 0.91 0.89 0.80 0.61 0.50 0.50 0.56 0.60 0.58 0.56 0.55 0.51 0.45 0.42 0.45 0.47 0.46 0.44 0.41 0.38", "r²SCAN, half a hole": "0.00 0.00 0.00 0.00 0.00 0.00 0.00 0.01 0.02 0.05 0.10 0.20 0.34 0.52 0.67 0.77 0.88 1.04 1.05 0.95 0.93 1.13 1.38 1.16 0.85 0.69 0.68 0.74 0.77 0.77 0.75 0.69 0.62 0.57 0.56 0.55 0.54 0.55 0.54 0.50 0.44", "LAK, whole hole": "0.00 0.00 0.00 0.00 0.00 0.00 0.00 0.00 0.01 0.03 0.08 0.17 0.37 0.69 1.01 1.18 1.25 1.24 1.14 0.97 0.88 0.86 0.82 0.76 0.62 0.51 0.48 0.52 0.58 0.57 0.55 0.53 0.51 0.46 0.43 0.43 0.46 0.46 0.44 0.41 0.37"}, "peaks_in_eV_(and_Mb)": {"r²SCAN, whole hole": "536.2 (1.26), 542.0 (0.60), 545.9 (0.47)", "r²SCAN, half a hole": "536.7 (1.07), 539.0 (1.38), 542.0 (0.77)", "LAK, whole hole": "536.2 (1.26), 542.2 (0.58)"}, "edge_eV": {"r²SCAN, whole hole": 533.68, "r²SCAN, half a hole": 533.71, "LAK, whole hole": 533.74}, "mean_energy_eV": {"r²SCAN, whole hole": 539.59, "r²SCAN, half a hole": 540.23, "LAK, whole hole": 539.59}}, "change_from_the_perfect_film_eV": {"edge": {"r²SCAN, whole hole": 1.9, "r²SCAN, half a hole": 2.07, "LAK, whole hole": 1.95}, "mean energy": {"r²SCAN, whole hole": 0.91, "r²SCAN, half a hole": 1.26, "LAK, whole hole": 0.93}}, "run_times": ["r²SCAN ground state, with core levels and field gradients, in VASP, 2 runs (174 to 175 atoms): 596 to 853 s each on 16 vCPUs (Intel Xeon).", "r²SCAN single point with a core hole, and its absorption at that density, in VASP, 2 runs (174 to 175 atoms): 1,620 to 2,504 s each on 16 vCPUs (Intel Xeon).", "r²SCAN single point with half a core hole, and its absorption at that density, in VASP, 2 runs (174 to 175 atoms): 2,570 to 3,162 s each on 16 vCPUs (Intel Xeon).", "LAK single point with a core hole, and its absorption at that density, in VASP, 2 runs (174 to 175 atoms): 1,773 to 2,582 s each on 16 vCPUs (AMD EPYC, Intel Xeon).", "LAK ground state, with core levels and field gradients, in VASP, 2 runs (174 to 175 atoms): 1,084 to 1,117 s each on 16 vCPUs (AMD EPYC)."]}